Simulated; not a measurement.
{"formula": "Mn4Co8Ga3As", "space_group": "R-3m", "property": "magnetic moments under pressure", "method": {"name": "r²SCAN, from cells of slightly less and more volume with the shape and atoms relaxed, at 0 K", "program": "dft", "known_error": "In our tests of r²SCAN on three strongly magnetic metals, the net moment's fall with pressure was within 12% of the measured one in two of them, but three times too small in YFe₂, and in 29 crystals whose d ln m/d ln V was 1 or more, another meta-GGA found no magnetic order in half, and typically differed by a factor of two in the rest."}, "notes": ["The remaining notes are on the crystal's structure and ground state.", "r²SCAN can give a metal moments that are too large, or that the real one lacks, and can choose the wrong order."], "caution": "The crystal's structure or ground state is in some doubt; see the notes after the results.", "values": {"log_moment_slope_with_log_volume": 0.64, "hydrostatic_bulk_modulus_GPa": 197}, "structure": {"cell": {"a": 4.02, "c": 39.371}, "sites": [["Mn", "6c", 0, 0, 0.1236], ["Mn", "6c", 0, 0, 0.3752], ["Co", "6c", 0, 0, 0.0623], ["Co", "6c", 0, 0, 0.1865], ["Co", "6c", 0, 0, 0.3126], ["Co", "6c", 0, 0, 0.4386], ["Ga", "3a", 0, 0, 0], ["Ga", "6c", 0, 0, 0.2502], ["As", "3b", 0, 0, 0.5]], "relaxed_in": "r²SCAN", "starting_structure": "a guess, made by putting other elements into another crystal's structure, and relaxing or resizing it with learned potentials"}, "ground_state": {"method": "r²SCAN", "program": "dft", "energy_above_hull_meV_per_atom": 0, "magnetic_order": "ferromagnetic", "kind_of_order_is_decided_in_this_method": false}, "notes_on_the_results": {"notes": ["With 2% less and more volume (steps of 0.02 in ln V), and the shape and atoms relaxed, in the same magnetic order, the pressure changes by +4.15 and −3.72 GPa, which is a bulk modulus of 197 GPa. Each 1% of volume changes a by 0.33% and c by 0.34%.", "The integral of the spin density's size, which is 1.38 μB per atom, changes by −1.18% when squeezed and by +1.39% when stretched, so d ln m/d ln V is 0.64. The net moment changes by −0.157 and +0.203 μB per formula unit.", "The remaining notes are on the crystal's structure and ground state.", "The magnetic order is undecided, since the lowest states are too close to rank with confidence."]}, "run_times": {"this_property": ["r²SCAN relaxation in a fixed cell, 5 runs (16 atoms, 432 k-points, spin-polarised): from 23 s (1 step) to 56 s (3 steps) on 16 vCPUs (Intel Xeon), summing to 3.4 min."]}}